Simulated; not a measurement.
{"formula": "Sr2YFeO5", "space_group": "Cmc2_1", "property": "phonon spectrum", "method": {"name": "harmonic phonons by finite displacements in r²SCAN+U", "program": "The DFT code for the forces and phonopy 4.13 for the interpolation, with our own scripts for the force constants and sums", "known_error": "In our tests of r²SCAN on magnetic insulators, mostly with a U, the highest optical frequency at Γ, without any longitudinal shift, was typically 1% from the measured one and at worst 35% (17 crystals), and the entropy, which lacks the spins' part, up to 22% too low (4)."}, "notes": ["The force constants are from frozen waves at 8 distinct wavevectors, on a superlattice that is at least 6 Å across.", "Its magnetic state has less symmetry than its space group, as has any distortion that comes with it, which can split modes, and where it makes two kinds of one named point, the softer is listed.", "The LO–TO splitting is from Born charges and ε∞ found by perturbation theory with PBEsol+U, on the crystal as relaxed in PBEsol+U, with a U of 3.5 eV on Fe, so the longitudinal modes and the highest frequency are less sure than the rest.", "The optical frequencies at Γ are without the shift of the longitudinal modes.", "On a superlattice under 10 Å across the displacements may be off by 5% or more, since it has few of the long waves on which they rest.", "The sums over the modes are given whether or not the crystal survives to each temperature, and leave out anharmonicity, thermal expansion and the spins' part.", "An instability between the calculated wavevectors could be missed, as could a weak one to a uniform strain.", "The Debye temperature is that of a Debye spectrum with the same mean frequency, and can lie far from the usual one, which rests on the sound waves.", "The dispersion's lines are in the reciprocal axes of the conventional cell, and run from Γ up to the wave that doubles the primitive cell. A point with * is interpolated, which is least sure for the lowest branches, and can make a real mode imaginary. At ζ = 0 the longitudinal modes have their shift for that direction. On a superlattice under 10 Å across, a low mode with * can be off by half or more, as one was in our test of HfVGe. The moments make some equivalent directions unlike. Each line is only one of those, and its indices don't say which.", "Wavevectors q are in the reciprocal axes of the conventional cell. After ≡ comes the shortest equivalent one.", "The remaining notes are on the crystal's structure and ground state.", "In our tests on oxides, the gap in r²SCAN with a U missed measured ones by 0.5 eV on average, and was about as often too wide as too narrow.", "r²SCAN+U can choose the wrong magnetic order, or give one to a crystal that really has none."], "values": {"has_imaginary_modes": false, "highest_frequency_cm-1": 679, "optical_frequencies_at_gamma_cm-1": [60, 79, 86, 99, 100, 104, 108, 112, 119, 129, 130, 137, 148, 152, 154, 158, 189, 200, 215, 215, 229, 231, 233, 241, 249, 263, 269, 292, 293, 306, 306, 311, 320, 324, 340, 354, 367, 381, 405, 437, 454, 455, 472, 491, 515, 555, 555, 572, 613, 635, 651], "highest_longitudinal_frequency_at_gamma_cm-1": 674, "frequencies_at_zone_boundary_cm-1": {"q = (0, 0, 1/2)": [42, 42, 48, 48, 73, 73, 99, 99, 100, 100, 111, 111, 133, 133, 153, 153, 154, 154, 180, 180, 205, 205, 232, 232, 232, 232, 247, 247, 267, 267, 293, 293, 307, 307, 311, 311, 346, 346, 375, 375, 413, 413, 442, 442, 477, 477, 509, 509, 555, 555, 616, 616, 648, 648], "q = (1, 0, 0) ≡ (0, 1, 0)": [42, 71, 78, 82, 87, 91, 96, 98, 106, 110, 110, 115, 125, 145, 146, 146, 151, 159, 180, 185, 189, 200, 212, 226, 226, 232, 233, 250, 275, 284, 291, 296, 306, 319, 321, 337, 348, 367, 373, 375, 381, 395, 408, 440, 499, 500, 510, 530, 555, 555, 570, 608, 667, 679], "q = (1, 0, 1/2) ≡ (0, 1, 1/2)": [67, 67, 79, 79, 84, 84, 87, 87, 109, 109, 117, 117, 137, 137, 149, 149, 158, 158, 181, 181, 190, 190, 218, 218, 232, 232, 240, 240, 285, 285, 294, 294, 311, 311, 324, 324, 357, 357, 375, 375, 390, 390, 424, 424, 499, 499, 515, 515, 555, 555, 594, 594, 673, 673], "q = (1/2, 1/2, 0)": [85, 89, 99, 106, 122, 127, 127, 129, 140, 141, 147, 152, 162, 168, 179, 181, 185, 198, 208, 216, 226, 229, 240, 244, 246, 254, 287, 287, 294, 296, 306, 316, 336, 336, 340, 361, 369, 375, 377, 393, 397, 401, 403, 413, 427, 431, 490, 494, 548, 555, 572, 575, 648, 654], "q = (1/2, 1/2, 1/2)": [87, 87, 103, 103, 124, 124, 131, 131, 142, 142, 148, 148, 164, 164, 181, 181, 189, 189, 213, 213, 230, 230, 239, 239, 250, 250, 288, 288, 295, 295, 311, 311, 346, 346, 350, 350, 358, 358, 378, 378, 399, 399, 419, 419, 431, 431, 491, 491, 551, 551, 573, 573, 651, 651]}, "dispersion_cm-1": {"(ζ, 0, 0)": {"ζ = 0": [0, 0, 0, 60, 79, 86, 99, 100, 105, 110, 112, 119, 129, 130, 137, 148, 152, 158, 161, 189, 200, 215, 215, 229, 233, 239, 241, 249, 263, 269, 292, 293, 306, 311, 320, 324, 340, 354, 367, 380, 405, 437, 438, 454, 455, 472, 491, 515, 555, 572, 613, 635, 637, 651], "ζ = 1/2*": [85, 88, 102, 102, 124, 124, 129, 130, 137, 141, 150, 153, 162, 164, 181, 182, 192, 193, 207, 220, 225, 232, 234, 242, 249, 257, 285, 286, 294, 296, 309, 312, 334, 336, 343, 363, 369, 371, 380, 394, 396, 401, 402, 413, 427, 431, 491, 494, 548, 555, 572, 573, 648, 654], "ζ = 1": [42, 71, 78, 82, 87, 91, 96, 98, 106, 110, 110, 115, 125, 145, 146, 146, 151, 159, 180, 185, 189, 200, 212, 226, 226, 232, 233, 250, 275, 284, 291, 296, 306, 319, 321, 337, 348, 367, 373, 375, 381, 395, 408, 440, 499, 500, 510, 530, 555, 555, 570, 608, 667, 679]}, "(0, ζ, 0)": {"ζ = 0": [0, 0, 0, 60, 79, 86, 99, 100, 104, 108, 112, 119, 129, 130, 137, 151, 152, 154, 158, 189, 200, 215, 215, 230, 231, 233, 241, 249, 269, 292, 293, 296, 306, 306, 320, 324, 339, 354, 367, 381, 393, 415, 437, 454, 464, 491, 512, 523, 555, 555, 572, 633, 635, 674], "ζ = 1/2*": [29, 41, 65, 78, 83, 89, 97, 100, 102, 103, 111, 113, 129, 135, 145, 149, 152, 162, 167, 182, 190, 209, 212, 231, 233, 235, 239, 244, 275, 287, 291, 295, 306, 317, 319, 328, 345, 356, 367, 381, 391, 405, 423, 443, 484, 496, 512, 527, 555, 555, 571, 616, 654, 677], "ζ = 1": [42, 71, 78, 82, 87, 91, 96, 98, 106, 110, 110, 115, 125, 145, 146, 146, 151, 159, 180, 185, 189, 200, 212, 226, 226, 232, 233, 250, 275, 284, 291, 296, 306, 319, 321, 337, 348, 367, 373, 375, 381, 395, 408, 440, 499, 500, 510, 530, 555, 555, 570, 608, 667, 679]}, "(0, 0, ζ)": {"ζ = 0": [0, 0, 0, 62, 79, 86, 99, 100, 104, 108, 112, 121, 129, 137, 148, 151, 152, 154, 158, 194, 208, 215, 228, 229, 231, 233, 241, 250, 263, 270, 292, 293, 306, 310, 311, 320, 340, 348, 367, 381, 405, 415, 437, 455, 471, 472, 503, 515, 555, 555, 613, 615, 641, 651], "ζ = 1/4*": [22, 25, 38, 57, 67, 93, 95, 98, 102, 109, 112, 113, 125, 137, 150, 152, 153, 153, 167, 192, 202, 211, 231, 231, 232, 233, 243, 250, 264, 269, 292, 293, 307, 308, 309, 317, 342, 347, 370, 380, 407, 416, 437, 451, 474, 475, 505, 513, 555, 555, 615, 616, 643, 651], "ζ = 1/2": [42, 42, 48, 48, 73, 73, 99, 99, 100, 100, 111, 111, 133, 133, 153, 153, 154, 154, 180, 180, 205, 205, 232, 232, 232, 232, 247, 247, 267, 267, 293, 293, 307, 307, 311, 311, 346, 346, 375, 375, 413, 413, 442, 442, 477, 477, 509, 509, 555, 555, 616, 616, 648, 648]}}, "density_of_states": {"bin_width_cm-1": 40, "percent_of_modes": [0, 3, 10, 13, 9, 10, 6, 9, 8, 7, 6, 2, 4, 3, 4, 1, 4]}, "mean_frequency_cm-1": 291, "mean_frequency_by_element_cm-1": {"Sr": 141, "Y": 197, "Fe": 267, "O": 374}, "debye_temperature_of_the_mean_frequency_K": 558, "widest_gap_cm-1": 18, "branch_groups": [{"branches": 48, "range_cm-1": [0, 530], "kinetic_energy_percent": {"O": 52, "Sr": 25, "Y": 12, "Fe": 11}}, {"branches": 6, "range_cm-1": [548, 679], "kinetic_energy_percent": {"O": 87, "Fe": 12}}], "zero_point_energy_meV_per_atom": 54.1, "vibrational_free_energy_meV_per_atom": {"50 K": 54, "100 K": 52, "200 K": 41, "298 K": 21, "600 K": -78, "1000 K": -267}, "vibrational_entropy_J_per_K_mol_atoms": {"50 K": 1.5, "100 K": 6.0, "200 K": 15.4, "298 K": 23.1, "600 K": 38.8, "1000 K": 51.1}, "isochoric_heat_capacity_J_per_K_mol_atoms": {"50 K": 3.6, "100 K": 9.8, "200 K": 17.3, "298 K": 20.7, "600 K": 23.7, "1000 K": 24.5}, "isochoric_specific_heat_at_298_K_J_per_g_K": 0.466, "mean_on_site_force_constant_N_per_m": {"Sr": 122, "Y": 245, "Fe": 314, "O": 151}, "rms_displacement_along_one_axis_at_298_K_Å": {"Sr": 0.084, "Y": 0.07, "Fe": 0.073, "O": 0.088}, "rms_displacement_along_one_axis_at_0_K_Å": {"Sr": 0.04, "Y": 0.035, "Fe": 0.04, "O": 0.059}, "rms_displacement_by_axis_at_298_K_Å": {"Sr": {"a": 0.075, "b": 0.08, "c": 0.095}, "Y": {"a": 0.061, "b": 0.072, "c": 0.076}, "Fe": {"a": 0.064, "b": 0.071, "c": 0.083}, "O": {"a": 0.082, "b": 0.086, "c": 0.097}}}, "structure": {"cell": {"a": 3.4, "b": 14.204, "c": 10.716}, "sites": [["Sr", "4a", 0, 0.1167, 0], ["Sr", "4a", 0, 0.1332, 0.4207], ["Y", "4a", 0, 0.2146, 0.7026], ["Fe", "4a", 0, 0.4947, 0.2358], ["O", "4a", 0, 0.0491, 0.6752], ["O", "4a", 0, 0.2881, 0.0621], ["O", "4a", 0, 0.3, 0.3394], ["O", "4a", 0, 0.3741, 0.6964], ["O", "4a", 0, 0.4979, 0.9098]], "relaxed_in": "r²SCAN+U (U = 2.5 eV on Fe)", "starting_structure": "a calculated one from the Alexandria database"}, "ground_state": {"method": "r²SCAN+U", "program": "dft", "energy_above_hull_meV_per_atom": 47, "magnetic_order": "antiferromagnetic"}, "notes_on_the_results": {"notes": ["The zone's boundary is listed only where a wave doubles the cell. The softest mode there has 48% of its kinetic energy on Sr, 23% on Y, 18% on O and 11% on Fe, and moves the atoms mostly along b.", "The forces are those of its calculated antiferromagnetic order at 0 K."]}, "run_times": {"this_property": ["r²SCAN+U single point, 244 runs (spin-polarised): from 28 s (36 atoms, 32 k-points) to 2.2 min (72 atoms, 16 k-points) on 16 vCPUs (AMD EPYC), summing to 4.7 h.", "PBEsol+U single point (36 atoms, 20 k-points, spin-polarised): 37 s on 4 vCPUs (AMD EPYC).", "PBEsol+U single point (36 atoms, 90 k-points, spin-polarised): 53 s on 16 vCPUs (AMD EPYC).", "PBEsol+U relaxation (36 atoms, 20 k-points, spin-polarised, 7 steps): 30 s on 16 vCPUs (AMD EPYC).", "PBEsol+U single point with band energies, 2 runs (36 atoms, 90 k-points, spin-polarised): 63 s (bands at 15 k-points) and 1.8 min (bands at 64 k-points) on 16 vCPUs (AMD EPYC).", "PBEsol+U DFPT permittivity and Born charges with their ground state (36 atoms, 36 k-points, further k-points of its own for the field's response, spin-polarised): 2.6 min on 16 vCPUs (AMD EPYC).", "phonopy, phonon spectrum and thermal properties from given force constants (18 atoms): 11 s on 4 vCPUs (Intel Xeon).", "phonopy, phonon density of states from given force constants (18 atoms): 5 s on 4 vCPUs (Intel Xeon).", "phonopy, phonon dispersion from given force constants (18 atoms): 1 s on 4 vCPUs (Intel Xeon).", "Together these used 77 vCPU-hours."]}}